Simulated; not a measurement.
{"formula": "YMnAl11", "space_group": "C2/m", "property": "magnetic moments under pressure", "method": {"name": "r²SCAN, from cells of slightly less and more volume with the shape and atoms relaxed, at 0 K", "program": "dft", "known_error": "In our tests of r²SCAN on three strongly magnetic metals, the net moment's fall with pressure was within 12% of the measured one in two of them, but three times too small in YFe₂, and in 29 crystals whose d ln m/d ln V was 1 or more, another meta-GGA found no magnetic order in half, and typically differed by a factor of two in the rest."}, "notes": ["The remaining notes are on the crystal's structure and ground state.", "r²SCAN can give a metal moments that are too large, or that the real one lacks, and can choose the wrong order."], "structure": {"cell": {"a": 5.184, "b": 12.727, "c": 7.026, "beta": 111.04}, "sites": [["Y", "2a", 0, 0, 0], ["Mn", "2d", 0, 0.5, 0.5], ["Al", "2c", 0, 0, 0.5], ["Al", "4e", 0.25, 0.25, 0], ["Al", "8j", 0.1052, 0.3922, 0.2242], ["Al", "8j", 0.1916, 0.1732, 0.3599]], "relaxed_in": "r²SCAN", "starting_structure": "a calculated one from the Alexandria database"}, "values": {"log_moment_slope_with_log_volume": 2.18, "hydrostatic_bulk_modulus_GPa": 86.1}, "ground_state": {"method": "r²SCAN", "program": "dft", "energy_above_hull_meV_per_atom": 37, "magnetic_order": "antiferromagnetic"}, "notes_on_the_results": {"notes": ["With 2% less and more volume (steps of 0.02 in ln V), and the shape and atoms relaxed, in the same magnetic order, the pressure changes by +1.79 and −1.65 GPa, which is a bulk modulus of 86.1 GPa. Each 1% of volume changes a by 0.34%, b by 0.30% and c by 0.37%, and the angles too.", "The integral of the spin density's size, which is 0.29 μB per atom, changes by −4.53% when squeezed and by +4.18% when stretched, so d ln m/d ln V is 2.18."]}, "run_times": {"this_property": ["r²SCAN relaxation in a fixed cell, 7 runs (26 atoms, 216 k-points, spin-polarised): from 36 s (1 step) to 85 s (3 steps) on 16 vCPUs (AMD EPYC), summing to 6.5 min."]}}